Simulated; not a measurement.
{"formula": "CrPSe3S", "space_group": "C2/m", "property": "infrared spectrum", "method": {"name": "r²SCAN+rVV10, from the harmonic vibrations at Γ and the Born charges, with those charges from Berry phases, and with the electronic permittivity in PBEsol+U (U = 2.8 eV on Cr)", "program": "dft", "known_error": "In our tests of r²SCAN on 200 measured infrared and Raman lines of 41 crystals, half of the frequencies were within 1.6% and nine in ten within 7%, soft ones worst, but no intensity was compared with a measurement; none of those tests was on a magnet."}, "notes": ["By symmetry, the optical modes are 10Ag + 8Bg, seen in Raman spectra alone; and 6Au + 9Bu, seen in infrared spectra alone.", "Only a few kinds of bond are examined in naming a mode's motion, so it may also stretch others.", "The lines are at their harmonic, transverse frequencies. Stability away from Γ wasn't calculated. Intensities are areas, averaged over directions and for a mole of the formula as it's written. A relative one has the largest as 100, and is null where symmetry forbids the line. Brackets give the direction of the field that is absorbed. Only the main shares of the kinetic energy are given.", "The remaining notes are on the crystal's structure and ground state.", "Without a U, the gap in r²SCAN+rVV10 of a compound with moments on an open d shell can be several times too narrow.", "r²SCAN+rVV10 can choose the wrong magnetic order, or give one to a crystal that really has none."], "caution": "Some of these results are doubtful; see the notes after them.", "values": {"infrared_active_lines": 15, "strongest_line_cm-1": 405, "its_intensity_km_per_mol": 496, "total_intensity_km_per_mol": 1434, "highest_polar_longitudinal_frequency_cm-1": 504, "lines": [{"frequency_cm-1": 45, "symmetry": "Bg", "relative_intensity": null, "raman_active": true, "kinetic_energy": "Se 94%", "motion": "turns PSe₃S groups"}, {"frequency_cm-1": 73, "symmetry": "Au (∥ b)", "relative_intensity": 0, "raman_active": false, "kinetic_energy": "Se 95%", "motion": "turns PSe₃S groups"}, {"frequency_cm-1": 77, "symmetry": "Ag", "relative_intensity": null, "raman_active": true, "kinetic_energy": "Se 88%", "motion": "shifts PSe₃S groups"}, {"frequency_cm-1": 78, "symmetry": "Bg", "relative_intensity": null, "raman_active": true, "kinetic_energy": "Se 76%", "motion": "shifts PSe₃S groups"}, {"frequency_cm-1": 105, "symmetry": "Bg", "relative_intensity": null, "raman_active": true, "kinetic_energy": "Se 75%, Cr 20%"}, {"frequency_cm-1": 118, "symmetry": "Bu (⊥ b)", "relative_intensity": 0, "raman_active": false, "kinetic_energy": "Se 85%", "motion": "bends PSe₃S groups"}, {"frequency_cm-1": 121, "symmetry": "Ag", "relative_intensity": null, "raman_active": true, "kinetic_energy": "Se 81%"}, {"frequency_cm-1": 133, "symmetry": "Ag", "relative_intensity": null, "raman_active": true, "kinetic_energy": "Se 74%"}, {"frequency_cm-1": 139, "symmetry": "Bu (⊥ b)", "relative_intensity": 4, "raman_active": false, "kinetic_energy": "Se 93%", "motion": "turns PSe₃S groups"}, {"frequency_cm-1": 142, "symmetry": "Au (∥ b)", "relative_intensity": 2, "raman_active": false, "kinetic_energy": "Se 77%", "motion": "bends PSe₃S groups"}, {"frequency_cm-1": 144, "symmetry": "Ag", "relative_intensity": null, "raman_active": true, "kinetic_energy": "Se 75%"}, {"frequency_cm-1": 151, "symmetry": "Bu (⊥ b)", "relative_intensity": 2, "raman_active": false, "kinetic_energy": "Se 51%, S 19%, P 18%", "motion": "bends PSe₃S groups"}, {"frequency_cm-1": 152, "symmetry": "Au (∥ b)", "relative_intensity": 0, "raman_active": false, "kinetic_energy": "Se 93%", "motion": "turns PSe₃S groups"}, {"frequency_cm-1": 156, "symmetry": "Bg", "relative_intensity": null, "raman_active": true, "kinetic_energy": "Se 90%", "motion": "bends PSe₃S groups"}, {"frequency_cm-1": 175, "symmetry": "Ag", "relative_intensity": null, "raman_active": true, "kinetic_energy": "Se 81%", "motion": "bends PSe₃S groups"}, {"frequency_cm-1": 194, "symmetry": "Bg", "relative_intensity": null, "raman_active": true, "kinetic_energy": "Cr 54%, Se 23%, S 22%", "motion": "stretches Cr–Se"}, {"frequency_cm-1": 195, "symmetry": "Bu (⊥ b)", "relative_intensity": 2, "raman_active": false, "kinetic_energy": "Se 52%, S 32%", "motion": "bends PSe₃S groups"}, {"frequency_cm-1": 210, "symmetry": "Au (∥ b)", "relative_intensity": 3, "raman_active": false, "kinetic_energy": "Se 47%, Cr 30%, S 23%", "motion": "bends PSe₃S groups"}, {"frequency_cm-1": 229, "symmetry": "Ag", "relative_intensity": null, "raman_active": true, "kinetic_energy": "Cr 48%, Se 39%", "motion": "stretches Cr–Se"}, {"frequency_cm-1": 262, "symmetry": "Bg", "relative_intensity": null, "raman_active": true, "kinetic_energy": "S 58%, Cr 37%", "motion": "stretches Cr–S"}, {"frequency_cm-1": 275, "symmetry": "Bu (⊥ b)", "relative_intensity": 15, "raman_active": false, "kinetic_energy": "Se 45%, S 33%, P 18%", "motion": "stretches P–Se"}, {"frequency_cm-1": 280, "symmetry": "Au (∥ b)", "relative_intensity": 36, "raman_active": false, "kinetic_energy": "S 60%, Cr 37%", "motion": "stretches Cr–S"}, {"frequency_cm-1": 281, "symmetry": "Ag", "relative_intensity": null, "raman_active": true, "kinetic_energy": "S 81%", "motion": "bends PSe₃S groups"}, {"frequency_cm-1": 282, "symmetry": "Ag", "relative_intensity": null, "raman_active": true, "kinetic_energy": "S 37%, Se 34%, Cr 20%", "motion": "stretches P–Se symmetrically"}, {"frequency_cm-1": 283, "symmetry": "Bg", "relative_intensity": null, "raman_active": true, "kinetic_energy": "Cr 68%, Se 19%", "motion": "stretches Cr–Se"}, {"frequency_cm-1": 284, "symmetry": "Bu (⊥ b)", "relative_intensity": 18, "raman_active": false, "kinetic_energy": "Cr 47%, S 43%", "motion": "stretches Cr–S and Cr–Se"}, {"frequency_cm-1": 292, "symmetry": "Bu (⊥ b)", "relative_intensity": 25, "raman_active": false, "kinetic_energy": "Cr 78%", "motion": "stretches Cr–Se"}, {"frequency_cm-1": 403, "symmetry": "Ag", "relative_intensity": null, "raman_active": true, "kinetic_energy": "P 79%, Se 19%", "motion": "stretches P–Se antisymmetrically"}, {"frequency_cm-1": 405, "symmetry": "Bu (⊥ b)", "relative_intensity": 100, "raman_active": false, "kinetic_energy": "P 78%, Se 16%", "motion": "stretches P–Se antisymmetrically"}, {"frequency_cm-1": 466, "symmetry": "Bg", "relative_intensity": null, "raman_active": true, "kinetic_energy": "P 78%, Se 17%", "motion": "stretches P–Se antisymmetrically"}, {"frequency_cm-1": 471, "symmetry": "Au (∥ b)", "relative_intensity": 65, "raman_active": false, "kinetic_energy": "P 81%, Se 18%", "motion": "stretches P–Se antisymmetrically"}, {"frequency_cm-1": 500, "symmetry": "Bu (⊥ b)", "relative_intensity": 17, "raman_active": false, "kinetic_energy": "P 56%, S 40%", "motion": "stretches P–S"}, {"frequency_cm-1": 501, "symmetry": "Ag", "relative_intensity": null, "raman_active": true, "kinetic_energy": "P 56%, S 40%", "motion": "stretches P–S"}]}, "structure": {"cell": {"a": 11.434, "b": 7.463, "c": 6.455, "beta": 90.91}, "sites": [["Cr", "4g", 0, 0.2415, 0], ["P", "4i", 0.2004, 0, 0.8383], ["Se", "4i", 0.3976, 0, 0.8061], ["Se", "8j", 0.1334, 0.2438, 0.6947], ["S", "4i", 0.1249, 0, 0.1314]], "relaxed_in": "r²SCAN+rVV10", "starting_structure": "a calculated one from the Open Quantum Materials Database"}, "ground_state": {"method": "r²SCAN+rVV10", "program": "dft", "energy_above_hull_meV_per_atom": 12, "magnetic_order": "antiferromagnetic"}, "notes_on_the_results": {"notes": ["HSE06 gave no electronic permittivity. The response to a field didn't converge with the k-points of our usual mesh, and no finer one was run. So PBEsol stood in for HSE06, with a U of 2.8 eV on Cr. In our tests PBEsol+U's value was 8 to 34% above HSE06's in seven magnets, and 81% in one with a narrow gap, so it doesn't compare well with another crystal's in HSE06.", "The Born charges, as means over directions and each element's atoms, are 1.80 for Cr, 2.60 for P, −1.15 for Se and −0.96 for S. A line's dipole needn't follow from the mean Born charges, since their principal values run from 0.82 to 2.77 for Cr, from 0.56 to 4.48 for P, from −2.62 to −0.11 for Se and from −1.54 to −0.18 for S."]}, "run_times": {"this_property": ["r²SCAN+rVV10 finite-difference Γ-point phonons with their ground state (24 atoms, 75 k-points, spin-polarised): 17 min on 16 vCPUs (AMD EPYC).", "r²SCAN+rVV10 single point with Berry-phase polarisation, 22 runs (24 atoms, 108 k-points, spin-polarised): 27 s to 2.1 min each on 16 vCPUs (AMD EPYC), summing to 33 min.", "HSE06 single point (24 atoms, 18 k-points, spin-polarised): 60 s on 16 vCPUs (AMD EPYC).", "HSE06 DFPT permittivity and Born charges with their ground state (24 atoms, 18 k-points, spin-polarised): 1.9 h on 32 vCPUs (AMD EPYC).", "PBEsol+U single point (24 atoms, 18 k-points, spin-polarised): 20 s on 4 vCPUs (AMD EPYC).", "PBEsol+U single point (24 atoms, 75 k-points, spin-polarised): 18 s on 16 vCPUs (AMD EPYC).", "PBEsol+U single point with band energies, 2 runs (24 atoms, 75 k-points, spin-polarised): 25 s (bands at 18 k-points) and 71 s (bands at 105 k-points) on 16 vCPUs (AMD EPYC).", "PBEsol+U DFPT permittivity and Born charges with their ground state (24 atoms, 75 k-points, 144-point k-mesh for the density and further k-points of its own for the field's response, spin-polarised): 6.4 min on 32 vCPUs (Intel Xeon).", "Together these used 79 vCPU-hours."]}}